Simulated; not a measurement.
{"fragment": "MoBr2", "formula": "MoBr2", "face": "Mo₃Si(110)", "about": "Part of a network of reactions for the thermal atomic layer deposition of Mo3Si on itself. The slab was cut from the crystal at rev-vdW-DF2's lattice (a = 4.891 Å), and is 6.7 Å thick, with its lowest 44% of atoms held and Si outermost. In rev-vdW-DF2 it had the lowest surface energy of 15 endings of 5 low-index faces that aren't polar, each in its smallest cell, at chemical potentials midway between those of the film's equilibria with its two neighbouring solids. In rev-vdW-DF2's tests of this slab with Cl, CO and an adatom, a finer k-mesh than the energies' moved an energy of adsorption by up to 0.008 eV (0.5%), a wider cell (where the site was the same) by 0.005 eV (0.3%), and more held layers by 0.05 eV (3.1%), where the percentages are of those energies' mean size.", "method": "Plane-wave PAW DFT. rev-vdW-DF2 made the structures and vibrations, from starts that learned potentials proposed, and r²SCAN+rVV10, optB88-vdW and RPBE are single points on those structures. optB88-vdW is close kin to rev-vdW-DF2, so their agreement shows little, and RPBE has no dispersion, so it binds large fragments too weakly. A star marks what is adsorbed. Each fragment is alone in its cell on a clean face, where a film that grows is crowded and rough. Energies are electronic, with no zero-point energy unless they say so. The slab is Mo48Si24, with its lowest 32 atoms held, in a cell of 1.35 nm² by 22.5 Å, with a dipole correction. Its k-mesh is 2×2 shifted for structures and 3×3 shifted for energies, which are extrapolated from a Gaussian smearing of 0.2 eV. Each energy had a search for lower electronic states. rev-vdW-DF2's also tested for a magnet, and the other methods have spin only where it found one. Free molecules and solids were relaxed in rev-vdW-DF2 too, in cells and meshes of their own, and each method has one cutoff for them and the slab. Atoms count as bonded within 1.22 times the sum of their covalent radii plus 0.1 Å, and hollows of different stacking aren't told apart. Wavenumbers are with the slab held still, so by the reduced mass the stretch of a bond to one of its atoms is too low, by up to about half where that atom is much the lighter.", "search": "The learned potential PET-MAD relaxed 112 starts, which were made by docking it at random sites. It then tried 64 changes to the lowest. Another learned potential relaxed 144 more starts. DFT relaxed 4 of the proposed structures.", "known_errors": ["Against 9 binding energies of H, O and small molecules on Ru, Rh and Ir, derived from measurements, the mean absolute error was 0.33 eV (29% of the mean size) in rev-vdW-DF2, 0.49 (43%) in r²SCAN+rVV10, 0.33 (29%) in optB88-vdW and 0.29 (25%) in RPBE. In rev-vdW-DF2, all of them were too strong. RPBE's error is mostly that of NH₃ and two alkanes, which it binds too weakly or not at all. In rev-vdW-DF2, 7 differences between them of over 0.2 eV (0.61 on average) were 25% off, and 100% had the right sign. So rev-vdW-DF2 missed our pass mark (0.2 eV and 25%, with differences under 50% off and 85% right in sign). Trends between faces are barely tested. No measured case had a halogen, a precursor or a large ligand, or was on Mo or a compound.", "In all 26 whole reactions that were checked against tabulated enthalpies (of metal halides, carbonyls and RuO₄), all four methods put the way from the gaseous precursor to the film too far uphill, by a mean 1.6 to 1.9 eV a molecule (47% to 57% of the mean size). Their spread doesn't show this error, and how it's shared among the steps is unknown.", "A random 75 early fragments were searched again, about three times as hard and from another seed. In rev-vdW-DF2 that found a state over 0.1 eV lower (3% of a mean formation energy) in 6 of them, by at most 0.8 eV. The larger ones among them had had about 50 to 65 starts on PET-MAD, where later ones have 112."], "first_starts_that_became_something_else_on_PET-MAD": {"MoBr* + Br*": 1}, "formation_energy_eV": {"reaction": "Mo(solid) + 2 HBr(g) → MoBr2* + H2(g)", "rev-vdW-DF2": -2.47, "r²SCAN+rVV10": -2.55, "optB88-vdW": -2.59, "RPBE": -1.66, "range": "0.93 eV, 40% of their mean size (0.12 eV without RPBE)", "signs": "agree"}, "in_rev-vdW-DF2": {"bonded": "Mo to 5 Mo and 2 Si; Br to 1 Mo (×2)", "bonds_to_the_slab_Å": {"Mo1–Si(s)": [2.45, 2.45], "Mo1–Mo(s)": [2.51, 2.98, 2.99, 3.39, 3.4], "Br2–Mo(s)": [2.76], "Br3–Mo(s)": [2.76]}, "own_bonds_Å": {"Mo1–Br2": 2.56, "Mo1–Br3": 2.56}, "bader_charge_e": -0.45, "bader_charges_e": {"Mo1": 0.51, "Br2": -0.48, "Br3": -0.48}, "work_function_eV": {"clean": 4.7, "with_it": 4.95}, "d_band_centre_of_the_bonded_atoms_when_clean_eV": -0.35, "largest_move_of_a_slab_atom_Å": 0.2, "wavenumbers_cm-1": "42 56 59 98 112 144 178 211 221", "poses_and_their_eV_above_it_on_the_structures_mesh": [["Mo to 5 Mo and 2 Si; Br to 1 Mo (×2)", 0.0], ["Mo to 3 Mo and 3 Si; Br to 1 Si", 0.31]], "structure_Å": "Mo1 0.00 0.00 0.87; Br2 -0.01 2.16 2.26; Br3 0.00 -2.16 2.26; Mo(s) 0.00 0.00 -1.63; Mo(s) 1.98 -1.43 -1.49; Mo(s) -1.98 1.43 -1.49; Mo(s) 0.37 2.66 -0.42; Mo(s) -0.37 -2.66 -0.42; Si(s) 2.17 0.78 0.04; Si(s) -2.17 -0.77 0.04"}, "run_times": ["a search for a fragment's poses with the learned potential PET-MAD (75 atoms): 426 s on 16 vCPUs (AMD EPYC).", "relaxations with a learned potential, and not DFT (75 atoms): 6 s on one shared H100.", "rev-vdW-DF2 relaxation of a slab, 5 runs (72 to 75 atoms): 31 to 472 s each on 16 vCPUs (AMD EPYC).", "rev-vdW-DF2 single point on a slab, with a search for lower electronic states, 3 runs (72 to 75 atoms): 19 to 383 s each on 16 vCPUs (AMD EPYC).", "r²SCAN+rVV10 single point on a slab, with a search for lower electronic states, 2 runs (72 to 75 atoms): 95 to 241 s each on 16 vCPUs (AMD EPYC).", "optB88-vdW single point on a slab, with a search for lower electronic states, 2 runs (72 to 75 atoms): 30 to 76 s each on 16 vCPUs (AMD EPYC).", "RPBE single point on a slab, with a search for lower electronic states, 2 runs (72 to 75 atoms): 39 to 59 s each on 16 vCPUs (AMD EPYC).", "rev-vdW-DF2 force constants of an adsorbate by finite differences in the DFT code (75 atoms): 389 s on 16 vCPUs (AMD EPYC)."]}